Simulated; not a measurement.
{"formula": "Ag2ZnGeSe4", "space_group": "I-4", "property": "band gap under pressure", "method": {"name": "r²SCAN, from cells of slightly less and more volume with the shape and atoms relaxed, at 0 K", "program": "dft", "known_error": "In our tests of r²SCAN on nine mostly stiff crystals without moments, the gap's dE/d ln V was on average 1.0 eV from the measured one and its dE/dP 7 meV per GPa, though a soft crystal's error per GPa can be many times that."}, "notes": ["The remaining notes are on the crystal's structure and ground state.", "r²SCAN puts Cu's and Ag's filled d levels too high, so such a compound's gap is typically 0.6 to 1.1 eV too narrow, and can close."], "structure": {"cell": {"a": 6.007, "c": 11.011}, "sites": [["Ag", "2a", 0, 0, 0], ["Ag", "2c", 0, 0.5, 0.25], ["Zn", "2b", 0, 0, 0.5], ["Ge", "2d", 0, 0.5, 0.75], ["Se", "8g", 0.2171, 0.2576, 0.6261]], "relaxed_in": "r²SCAN", "starting_structure": "a guess, made by putting other elements into another crystal's structure, and relaxing or resizing it with learned potentials"}, "values": {"gap_slope_with_pressure_meV_per_GPa": 37.7, "gap_slope_with_log_volume_eV": -2.11, "least_direct_gap_slope_with_log_volume_eV": -2.11, "hydrostatic_bulk_modulus_GPa": 55.8}, "ground_state": {"method": "r²SCAN", "program": "dft", "energy_above_hull_meV_per_atom": 0, "band_gap_eV": 0.68, "magnetic_order": "none"}, "notes_on_the_results": {"notes": ["With 2% less and more volume (steps of 0.02 in ln V), and the shape and atoms relaxed, the pressure changes by +1.17 and −1.06 GPa, which is a bulk modulus of 55.8 GPa. Each 1% of volume changes a by 0.27% and c by 0.45%.", "The r²SCAN gap changes by +43 meV when squeezed and by −41 meV when stretched, so dE/d ln V is −2.11 eV and dE/dP is 37.7 meV per GPa.", "The gap stays direct, so the least direct gap has nearly the same slope."]}, "run_times": {"this_property": ["r²SCAN relaxation in a fixed cell, 7 runs (8 atoms, 200 k-points): from 8 s (1 step) to 34 s (3 steps) on 16 vCPUs, summing to 1.8 min.", "r²SCAN single point with band energies, 3 runs (8 atoms, bands at 44 k-points): from 18 s (128 k-points) to 28 s (5×5×5 k-mesh) on 4 vCPUs, summing to 64 s.", "Together these used 33 vCPU-minutes."]}}